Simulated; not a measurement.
{"formula": "TiNiZnAl", "space_group": "F-43m", "property": "plasma frequency and Fermi velocity", "method": {"name": "r²SCAN", "program": "The DFT code and BoltzTraP2 26.3.1", "known_error": "In our tests on 28 metals, its plasma frequencies missed the measured ones by 13% in the median and were mostly too high, most of all in the magnets Fe and FeSn, at 1.7 and 2.6 times the measured."}, "notes": ["BoltzTraP2 interpolated the bands from 328 irreducible k-points. The sums over the Fermi surface are at 300 K, without spin–orbit coupling. The plasma frequency is Drude's, unscreened. All electrons are taken to have one mean free path λ, which isn't calculated. Correlations that make electrons heavier are left out."], "values": {"plasma_frequency_eV": 4.49, "rms_fermi_velocity_1e5_m_per_s": 4.85, "resistivity_times_mean_free_path_1e-16_ohm_m2": 11.9}, "structure": {"cell": {"a": 5.993}, "sites": [["Ti", "4a", 0, 0, 0], ["Ni", "4c", 0.25, 0.25, 0.25], ["Zn", "4d", 0.75, 0.75, 0.75], ["Al", "4b", 0.5, 0.5, 0.5]], "relaxed_in": "r²SCAN", "starting_structure": "a calculated one from the Open Quantum Materials Database"}, "ground_state": {"method": "r²SCAN", "program": "dft", "energy_above_hull_meV_per_atom": 65, "magnetic_order": "none"}, "notes_on_the_results": {"notes": ["On their own k-mesh, these sums have 0.44 states per eV and atom at the Fermi level."]}, "run_times": {"this_property": ["r²SCAN single point with band energies, 5 runs (4 atoms, 9×9×9 k-mesh): from 6 s (bands at 56 k-points) to 12 s (bands at 320 k-points) on 4 vCPUs (AMD EPYC), summing to 43 s.", "BoltzTraP2, band interpolation and Boltzmann transport, 3 runs (4 atoms, 2 bands): from 4 s (145 irreducible k-points) to 5 s (328 irreducible k-points) on 4 vCPUs (Intel Xeon), summing to 14 s.", "Together these used 3.8 vCPU-minutes."]}}